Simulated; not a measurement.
{"formula": "ZnC", "space_group": "P-3m1", "property": "orbital make-up of the electronic states", "method": {"name": "r²SCAN+rVV10, with Löwdin's projections of the states", "program": "our DFT code", "known_error": "In our tests on 61 crystals, our DFT code and VASP agreed within 0.05 eV on a centre and 1 point on a share nine times in ten, but another choice of orbitals often changes a share by 10 to 60% of itself, and typically moves a centre by 0.1 eV, or by 0.3 for an early metal's d and 0.7 for a metal's p."}, "notes": ["Our DFT code projects the states on free atoms' orbitals, made orthogonal by Löwdin's method, and our own script averages over energy, so counts and shares are approximate.", "A shell's centre is the mean energy of the middle 80% of its filled states, over all its element's atoms, and its marks are the means around their 10% and 90% points. Its count includes its share of the bonds, so a formally empty shell has one too.", "In our tests against measurement (in arXiv:1505.05245 and arXiv:2007.11150), r²SCAN put the d states of Zn and Cd 1.6 to 3.2 eV too high.", "Energies are from the Fermi level, and states are counted down to −17 eV. A shell may have gaps between its marks, so its centre is a mean and needn't be a level. Weight in a distant band can pull a mark far out, and the centre too.", "Densities of states are of both spins, and are converged to about 5%, except beside narrow peaks and in dips. Those at the Fermi level are averaged over about 0.1 eV, so beside a steep edge they take in its tail."], "caution": "Some of these results are doubtful; see the notes after them.", "structure": {"cell": {"a": 2.478, "c": 9.581}, "sites": [["Zn", "2d", "1/3", "2/3", 0.1359], ["C", "2d", "1/3", "2/3", 0.5]], "relaxed_in": "r²SCAN+rVV10", "starting_structure": "a calculated one from the Alexandria database"}, "values": {"filled_shells": {"Zn 3d": {"electrons_per_atom": 10.0, "centre_eV": -7.63, "lower_mark_eV": -8.5, "upper_mark_eV": -7.0}, "C 2p": {"electrons_per_atom": 2.9, "centre_eV": -7.47, "lower_mark_eV": -13.4, "upper_mark_eV": -3.3}}, "states_at_the_fermi_level_per_eV_per_atom": 0.14, "mean_states_per_eV_per_atom_in_ranges_from_the_fermi_level": {"−1.5 to 0 eV": 0.17, "−0.3 to 0 eV": 0.14, "0 to 0.3 eV": 0.15, "0 to 1.5 eV": 0.17}, "shares_at_the_fermi_level_percent": {"C 2p": 19, "Zn 3d": 2, "the rest": 79}, "states_at_the_fermi_level_per_eV_per_atom_of_its_element": {"Zn 3d": 0.005, "C 2p": 0.054}}, "ground_state": {"method": "r²SCAN+rVV10", "program": "our DFT code", "energy_above_hull_meV_per_atom": 85, "magnetic_order": "none"}, "notes_on_the_results": {"notes": ["Within 1.5 eV of the Fermi level the density of states, per eV and atom and averaged over about 0.1 eV, is highest (0.26) at +1.15 eV. Within 1.5 eV of the Fermi level it is lowest (0.10) at +0.35 eV.", "The rest of the states lies in shells that aren't named, such as most elements' outer s, or in no orbital, as between the atoms. At the Fermi level it is so large that the named shells are a poor description. Most metals' empty p shells aren't projected on, so their neighbours' counts and shares take in part of that weight."]}, "run_times": {"this_property": ["Our DFT code, r²SCAN+rVV10 single point with density of states (4 atoms, 1,024 k-points, 6,300-point k-mesh for the density of states): 18 s on 4 vCPUs (AMD EPYC)."]}}